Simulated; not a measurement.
{"formula": "Ca2PdCu4As3", "space_group": "P-4m2", "property": "optical response and colour of a metal", "method": {"name": "r²SCAN", "program": "dft", "known_error": "In our tests on 21 metals, its reflectance near 633 nm missed the measured one by 4 percentage points in the median, but by 19 to 28 in copper, TiN and AuAl₂, and in an earlier test by 38 in VN."}, "notes": ["The spectrum is that of independent particles, without local fields or spin–orbit coupling. The free electrons' damping isn't calculated, but taken as 0.1 eV. The transitions between bands are smeared by 0.1 eV, and their lifetimes, which would smooth peaks and dips, are left out.", "A reflectance is a flat surface's at normal incidence, and the colour is that of its mirror reflection in daylight. They and ε are means over polarisations. The film is free-standing and has that mean ε, and the sunlight is AM1.5G. The sphere is far smaller than the wavelength, and a value for a range is a mean over photon energy. The dip is the lowest clear local minimum from 390 to 750 nm, and its place is only rough.", "r²SCAN puts the filled d bands of Cu too high, so any transitions from them begin too low, in a true metal by some tenths of an eV.", "The lowest plasmon is taken as the first energy at which ε₁ rises through zero with an ε₂ under 2, or under 5 if that zero is sharp. The strongest peak of energy loss can lie far higher. Over 8 eV ε₁ often grazes zero, so the plasmon can be many eV wide, and another zero could have counted. Its energy hasn't been tested against measurement."], "structure": {"cell": {"a": 4.093, "c": 10.271}, "sites": [["Ca", "2g", 0, 0.5, 0.2518], ["Pd", "1a", 0, 0, 0], ["Cu", "1c", 0.5, 0.5, 0.5], ["Cu", "1d", 0, 0, 0.5], ["Cu", "2g", 0, 0.5, 0.8619], ["As", "1b", 0.5, 0.5, 0], ["As", "2g", 0, 0.5, 0.6354]], "relaxed_in": "r²SCAN", "starting_structure": "a calculated one from the Alexandria database"}, "values": {"unscreened_plasma_energy_of_free_electrons_eV": 3.41, "least_unscreened_plasma_energy_over_polarisations_eV": 1.69, "polarisation_of_plasmon_and_onset": "across c", "lowest_plasmon_eV": 14.62, "interband_onset_eV": null, "reflectance_percent": {"450 nm": 37, "550 nm": 49, "633 nm": 47, "650 nm": 46}, "permittivity_at_633_nm": {"ε1": 5.1, "ε2": 17}, "dip_in_reflectance": {"wavelength_nm": 440, "reflectance_percent": 36}, "interband_ε2": {"0.5 eV": 31, "0.75 eV": 14, "1 eV": 14, "1.25 eV": 17, "1.5 eV": 18, "2 eV": 18, "3 eV": 11, "5 eV": 7.1}, "colour_CIELAB": {"L*": 75, "a*": -2, "b*": 11, "C*": 11}, "sunlight_absorbed_by_an_opaque_piece_percent": 51, "daylight_through_a_10_nm_film_percent": 30, "width_of_hyperbolic_range_eV": 0.05, "absorption_of_a_small_sphere_in_water_um2_per_um3": {"400 to 700 nm": 17, "700 to 1350 nm": 7.3}, "mean_interband_ε2_from_800_to_2500_nm": 17}, "ground_state": {"method": "r²SCAN", "program": "dft", "energy_above_hull_meV_per_atom": 63, "magnetic_order": "none"}, "notes_on_the_results": {"notes": ["The free electrons' plasma energy is 3.41 eV (4.0 across c and 1.7 along c). The plasmon is given for light polarised across c, where the crystal conducts best. That polarisation's ε₁ first rises through zero at 1.12 eV, but with an ε₂ of 12 that is too damped to count as a plasmon. The lowest zero that is sharp, or has little loss, is the plasmon at 14.62 eV.", "Up to 8 eV, the mean ε₂ of the transitions between bands has local peaks of 20 at 1.4 eV, 12 at 3.4 eV and 7.5 at 6.8 eV. For light polarised across c, the ε₂ of the transitions between bands is already over 1 at 0.3 eV, the lowest energy that is looked at, so no onset is given. A clear window, in which it stays under 1 just above the plasmon, is looked for only where the plasmon lies under 5 eV.", "At 633 nm, depending on the polarisation, it reflects 45% across c and 52% along c, a contrast of 7 points.", "Between 0.5 and 5 eV, a small sphere of it in water absorbs with its most prominent peak at 2.68 eV, where its cross-section for each volume is 23 μm² per μm³ and ε is −1.7 + 8.9i for the polarisation that absorbs most. By 5 eV that cross-section has risen further, to 61. The sphere's plasmon needs ε₁ near −3.5 and a small ε₂.", "From 0.79 eV to 0.84 eV the crystal is hyperbolic: ε₁ is negative for one polarisation and positive for another, and in both larger in size than ε₂. The loss matters least at 0.82 eV, where ε is −15 + 13i across c and 18 + 16i along c. Its lower end is set by the positive ε₁, and just beyond it ε is 15 + 16i along c. Its upper end is set by the negative ε₁, and just beyond it ε is −12 + 13i across c."]}, "run_times": {"this_property": ["r²SCAN single point with independent-particle optics (10 atoms, 384 k-points, 192-point k-mesh for the optics, 148 bands, k·p interpolation between the k-points): 71 s on 4 vCPUs (AMD EPYC)."]}}